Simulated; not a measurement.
{"formula": "ZrFe2BC", "space_group": "Cmcm", "property": "magnetocrystalline anisotropy and orbital moments", "method": {"name": "r²SCAN with spin–orbit coupling, in the projected form, by second variation, summed by tetrahedra, without the spins' canting", "program": "dft", "known_error": "On 20 ferromagnetic metals in our tests, given their measured structures and orders, it had the measured easy direction for 16 and the anisotropy constant within a factor of two for 10, but another order can reverse its sign. r²SCAN has no unique form for spins that can tilt. On 60 random magnets with small cells, in the DFT code but with smearing, older PAW data and coarser k-meshes, the spin–orbit part in its multicollinear form, which we trust less, differed from the projected form's by a median of 21%, and had the other sign for 6."}, "notes": ["The anisotropy is for 0 K, and includes the dipolar energy. We haven't tested the orbital moments against measurements.", "The remaining notes are on the crystal's structure and ground state.", "r²SCAN puts the magnetic metals Cr, Fe and Co too low in energy beside many of their compounds, so one that has been made can seem unstable, most of all where that element is among its competing phases.", "r²SCAN can give a metal moments that are too large, or that the real one lacks, and can choose the wrong order."], "caution": "The crystal's structure or ground state is in some doubt; see the notes after the results.", "values": {"anisotropy_constant_MJ_per_m3": 0.66, "anisotropy_energy_meV_per_magnetic_atom": 0.11, "easy_axis": "b", "hard_axis": "c", "direction_is_clear_of_the_k_point_error": true, "orbital_moments_μB": {"spins along b": {"Fe": 0.053, "B": -0.004}, "spins along a": {"Fe": 0.037, "B": -0.002}}}, "structure": {"cell": {"a": 3.291, "b": 10.106, "c": 6.595}, "sites": [["Zr", "4c", 0, 0.4587, 0.25], ["Fe", "8f", 0, 0.1771, 0.0639], ["B", "4c", 0, 0.7372, 0.25], ["C", "4a", 0, 0, 0]], "relaxed_in": "r²SCAN", "starting_structure": "a calculated one from the Alexandria database"}, "ground_state": {"method": "r²SCAN", "program": "dft", "energy_above_hull_meV_per_atom": 149, "magnetic_order": "antiferromagnetic"}, "notes_on_the_results": {"notes": ["In the calculated order, spins are parallel out to 3.29 Å, and opposed in all of the Fe–Fe pairs at 3.68 Å and in none at 3.97 Å. The real crystal's pattern can be another.", "Spin–orbit coupling is added to the collinear state by second variation. In r²SCAN the spin moments within atomic spheres are Fe ±1.96, B ±0.15 μB.", "The easiest direction is b. Spins along a cost 0.112 meV per magnetic atom more, and along c, the hardest, 0.234. The barrier between the first two is K = 0.66 MJ/m³, to within about 0.02 from the k-points and how they are summed.", "In meV per magnetic atom, the energy along a less that along b is made of +0.174 from spin–orbit coupling in second variation with smearing, +0.002 from removing the smearing and −0.065 from the dipolar fields between the atoms (without a sample's shape). Half the change in each element's spin–orbit energy is Zr −0.009, Fe +0.181, B +0.000, C −0.001. That splits what two elements cause together equally between them, and would add up to the first part if second order were exact.", "Orbital moments are means over a site's atoms, projected on orthogonalised (Löwdin) atomic orbitals, in second variation, and positive where parallel to the atom's spin.", "The dipolar part is summed over the spin density of the run without spin–orbit coupling. It leaves out each atom's field on itself, taking an atom to be all the points that lie nearest to it. With touching spheres as the atoms, it would be −0.069 meV per magnetic atom, in place of −0.065.", "In its projected form, r²SCAN sees the spin density only along the direction that is being tested, so a tilt of the spins away from that direction has no exchange field. Symmetry lets the spins cant when they lie along some of these directions. The projected form leaves out the energy of that canting, which can exceed the whole anisotropy, and reverse its sign.", "The finest k-mesh has 1,584 points. The directions' energies are summed on it by tetrahedra, which have no smearing but converge more slowly with the k-mesh. The density, the spin and orbital moments and the elements' shares have a Gaussian smearing of 0.1 eV. The PAW data and the cutoff, of 561 eV, are the defaults of the DFT code.", "The remaining notes are on the crystal's structure and ground state.", "Against the structure on which the magnetic orders were first compared, the lowest one's relaxation strains the crystal by up to 1.9%."]}, "run_times": {"this_property": ["r²SCAN single point (20 atoms, 198 k-points, spin-polarised): 24 s on 8 vCPUs (Intel Xeon).", "NumPy and SciPy, dipolar sum over the spin density: 7 s on 8 vCPUs (Intel Xeon).", "r²SCAN single point with force-theorem magnetic anisotropy, continued from the converged state (20 atoms, 198 k-points, 1,584-point k-mesh for the non-self-consistent bands, spin-polarised): 6.5 min on 8 vCPUs (Intel Xeon).", "Together these used 56 vCPU-minutes."]}}